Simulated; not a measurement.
{"series": "The ions of ZrClₙ, in the gas", "what_changes": "the number of Cl ligands, n", "about": "These values are gathered from the members' own records, and the series may have further members that aren't given here. A pair of members is compared in the methods that have both. The methods disagree on it if two put it in opposite orders, each by more than any stated margin, and it's otherwise too close to tell if one is within that margin. Signs are counted likewise. A percentage is null where the mean size is within the margin. Agreement between methods doesn't show that they're right.", "quantities": [{"quantity": "the vertical ionisation energy, in eV", "methods_and_checks": ["Single points in PySCF, in a triple-zeta basis with diffuse functions (quadruple zeta for CCSD(T)), on ωB97X-D3(BJ) structures, with a shared spin–orbit shift and, unless the value is vertical, zero-point energy. A member may never have been made. The check that follows covers only the members that are marked as within it. On 24 measured vertical ionisation energies of transition metals' compounds (d⁰ and d¹⁰ halides and oxides, metallocenes and two carbonyls), ωB97M-V is off by a mean of 0.22 eV (2.3%), which passes the limit of 5% that was set beforehand, as do its trends."], "members": [{"member": "ZrCl", "note": "It's within the check. The doublet of ZrCl lies too close to its quartet to be sure of its spin.", "ωB97M-V": 6.63, "PBE0-D3(BJ)": 6.76, "r²SCAN-D4": 6.79, "B2GP-PLYP-D3(BJ)": 6.58, "CCSD(T)": 6.61}, {"member": "ZrCl2", "note": "It's within the check. The lowest state of ZrCl2⁺ at the neutral's structure differs from the neutral's by more than one electron's orbital, so a spectrum's first strong band may be another's.", "ωB97M-V": 7.42, "PBE0-D3(BJ)": 7.54, "r²SCAN-D4": 7.58, "B2GP-PLYP-D3(BJ)": 7.51, "CCSD(T)": 7.57}, {"member": "ZrCl3", "note": "It's within the check.", "ωB97M-V": 8.09, "PBE0-D3(BJ)": 8.06, "r²SCAN-D4": 8.0, "B2GP-PLYP-D3(BJ)": 8.03, "CCSD(T)": 8.08}, {"member": "ZrCl4", "note": "It's within the check.", "ωB97M-V": 11.99, "PBE0-D3(BJ)": 11.48, "r²SCAN-D4": 11.17, "B2GP-PLYP-D3(BJ)": 11.8, "CCSD(T)": 12.01}], "agreement": {"margin": 0.05, "all methods": {"on_each_member's_sign": {"agree": 4, "disagree": 0}, "on_each_pair's_order": {"agree": 6, "disagree": 0}}, "PBE0-D3(BJ) against ωB97M-V": {"on_each_member's_sign": {"agree": 4, "disagree": 0}, "on_each_pair's_order": {"agree": 6, "disagree": 0}, "mean_difference": -0.0725, "mean_absolute_difference_as_percent_of_the_mean_size": 2.3, "mean_absolute_difference_in_changes_between_members_as_percent_of_their_mean_size": 12.4}, "r²SCAN-D4 against ωB97M-V": {"on_each_member's_sign": {"agree": 4, "disagree": 0}, "on_each_pair's_order": {"agree": 6, "disagree": 0}, "mean_difference": -0.147, "mean_absolute_difference_as_percent_of_the_mean_size": 3.6, "mean_absolute_difference_in_changes_between_members_as_percent_of_their_mean_size": 19.0}, "B2GP-PLYP-D3(BJ) against ωB97M-V": {"on_each_member's_sign": {"agree": 4, "disagree": 0}, "on_each_pair's_order": {"agree": 6, "disagree": 0}, "mean_difference": -0.0525, "mean_absolute_difference_as_percent_of_the_mean_size": 1.1, "mean_absolute_difference_in_changes_between_members_as_percent_of_their_mean_size": 5.1}, "CCSD(T) against ωB97M-V": {"on_each_member's_sign": {"agree": 4, "disagree": 0}, "on_each_pair's_order": {"agree": 6, "disagree": 0}, "mean_difference": 0.035, "mean_absolute_difference_as_percent_of_the_mean_size": 0.6, "mean_absolute_difference_in_changes_between_members_as_percent_of_their_mean_size": 3.2}}}, {"quantity": "the adiabatic ionisation energy, in eV", "methods_and_checks": ["Single points in PySCF, in a triple-zeta basis with diffuse functions (quadruple zeta for CCSD(T)), on ωB97X-D3(BJ) structures, with a shared spin–orbit shift and, unless the value is vertical, zero-point energy. A member may never have been made. Each ion has the lowest form that any start reached. Other isomers weren't searched for, and may lie lower. The check that follows covers only the members that are marked as within it. On 23 measured adiabatic ionisation energies of transition metals' compounds (small oxides, carbonyls, Cp compounds and three monofluorides), ωB97M-V is off by a mean of 0.22 eV (2.9%), which passes the limit of 5% that was set beforehand, as do its trends."], "members": [{"member": "ZrCl", "note": "The doublet of ZrCl lies too close to its quartet to be sure of its spin.", "ωB97M-V": 6.52, "PBE0-D3(BJ)": 6.62, "r²SCAN-D4": 6.67, "B2GP-PLYP-D3(BJ)": 6.46, "CCSD(T)": 6.48}, {"member": "ZrCl2", "ωB97M-V": 7.2, "PBE0-D3(BJ)": 7.22, "r²SCAN-D4": 7.2, "B2GP-PLYP-D3(BJ)": 7.23, "CCSD(T)": 7.26}, {"member": "ZrCl3", "ωB97M-V": 7.89, "PBE0-D3(BJ)": 7.81, "r²SCAN-D4": 7.77, "B2GP-PLYP-D3(BJ)": 7.83, "CCSD(T)": 7.88}, {"member": "ZrCl4", "ωB97M-V": 11.3, "PBE0-D3(BJ)": 11.11, "r²SCAN-D4": 11.08, "B2GP-PLYP-D3(BJ)": 11.29, "CCSD(T)": 11.4}], "agreement": {"margin": 0.05, "all methods": {"on_each_member's_sign": {"agree": 4, "disagree": 0}, "on_each_pair's_order": {"agree": 6, "disagree": 0}}, "PBE0-D3(BJ) against ωB97M-V": {"on_each_member's_sign": {"agree": 4, "disagree": 0}, "on_each_pair's_order": {"agree": 6, "disagree": 0}, "mean_difference": -0.0375, "mean_absolute_difference_as_percent_of_the_mean_size": 1.2, "mean_absolute_difference_in_changes_between_members_as_percent_of_their_mean_size": 6.5}, "r²SCAN-D4 against ωB97M-V": {"on_each_member's_sign": {"agree": 4, "disagree": 0}, "on_each_pair's_order": {"agree": 6, "disagree": 0}, "mean_difference": -0.0475, "mean_absolute_difference_as_percent_of_the_mean_size": 1.5, "mean_absolute_difference_in_changes_between_members_as_percent_of_their_mean_size": 8.2}, "B2GP-PLYP-D3(BJ) against ωB97M-V": {"on_each_member's_sign": {"agree": 4, "disagree": 0}, "on_each_pair's_order": {"agree": 6, "disagree": 0}, "mean_difference": -0.025, "mean_absolute_difference_as_percent_of_the_mean_size": 0.5, "mean_absolute_difference_in_changes_between_members_as_percent_of_their_mean_size": 2.1}, "CCSD(T) against ωB97M-V": {"on_each_member's_sign": {"agree": 4, "disagree": 0}, "on_each_pair's_order": {"agree": 6, "disagree": 0}, "mean_difference": 0.0275, "mean_absolute_difference_as_percent_of_the_mean_size": 0.6, "mean_absolute_difference_in_changes_between_members_as_percent_of_their_mean_size": 3.3}}}, {"quantity": "the adiabatic electron affinity, in eV", "methods_and_checks": ["Single points in PySCF, in a triple-zeta basis with diffuse functions (quadruple zeta for CCSD(T)), on ωB97X-D3(BJ) structures, with a shared spin–orbit shift and, unless the value is vertical, zero-point energy. A member may never have been made. Each ion has the lowest form that any start reached. Other isomers weren't searched for, and may lie lower. The check that follows covers only the members that are marked as within it. On 36 measured adiabatic electron affinities of transition metals' compounds (mostly oxides and carbonyls, with only two halides), ωB97M-V is off by a mean of 0.20 eV (9.8%), which passes the limit of 12% that was set beforehand, as do its trends."], "members": [{"member": "ZrCl", "note": "The doublet of ZrCl lies too close to its quartet to be sure of its spin. In the reference determinant of B2GP-PLYP-D3(BJ), ZrCl⁻ is a mixture of spins (⟨S²⟩ is 2.22, against 2.00 for a pure triplet), which makes B2GP-PLYP-D3(BJ) less sure.", "ωB97M-V": 1.13, "PBE0-D3(BJ)": 0.95, "r²SCAN-D4": 0.9, "B2GP-PLYP-D3(BJ)": 1.08, "CCSD(T)": 1.3}, {"member": "ZrCl2", "ωB97M-V": 1.56, "PBE0-D3(BJ)": 1.27, "r²SCAN-D4": 1.33, "B2GP-PLYP-D3(BJ)": 1.47, "CCSD(T)": 1.58}, {"member": "ZrCl3", "note": "The methods disagree on the spin of ZrCl3⁻: the triplet is lower in PBE0-D3(BJ), by up to 0.02 eV. The relaxed ZrCl3⁻ is taken as the singlet in every method. In the reference determinant of B2GP-PLYP-D3(BJ), ZrCl3⁻ is a mixture of spins (⟨S²⟩ is 0.62, against 0.00 for a pure singlet), which makes B2GP-PLYP-D3(BJ) less sure.", "ωB97M-V": 1.42, "PBE0-D3(BJ)": 1.29, "r²SCAN-D4": 1.28, "B2GP-PLYP-D3(BJ)": 1.3, "CCSD(T)": 1.45}, {"member": "ZrCl4", "ωB97M-V": 1.69, "PBE0-D3(BJ)": 1.58, "r²SCAN-D4": 1.51, "B2GP-PLYP-D3(BJ)": 1.53, "CCSD(T)": 1.57}], "agreement": {"margin": 0.05, "all methods": {"on_each_member's_sign": {"agree": 4, "disagree": 0}, "on_each_pair's_order": {"agree": 4, "disagree": 0, "too_close_to_tell": 2}}, "PBE0-D3(BJ) against ωB97M-V": {"on_each_member's_sign": {"agree": 4, "disagree": 0}, "on_each_pair's_order": {"agree": 5, "disagree": 0, "too_close_to_tell": 1}, "mean_difference": -0.177, "mean_absolute_difference_as_percent_of_the_mean_size": 12.2, "mean_absolute_difference_in_changes_between_members_as_percent_of_their_mean_size": 32.4}, "r²SCAN-D4 against ωB97M-V": {"on_each_member's_sign": {"agree": 4, "disagree": 0}, "on_each_pair's_order": {"agree": 5, "disagree": 0, "too_close_to_tell": 1}, "mean_difference": -0.195, "mean_absolute_difference_as_percent_of_the_mean_size": 13.4, "mean_absolute_difference_in_changes_between_members_as_percent_of_their_mean_size": 17.6}, "B2GP-PLYP-D3(BJ) against ωB97M-V": {"on_each_member's_sign": {"agree": 4, "disagree": 0}, "on_each_pair's_order": {"agree": 6, "disagree": 0}, "mean_difference": -0.105, "mean_absolute_difference_as_percent_of_the_mean_size": 7.2, "mean_absolute_difference_in_changes_between_members_as_percent_of_their_mean_size": 19.8}, "CCSD(T) against ωB97M-V": {"on_each_member's_sign": {"agree": 4, "disagree": 0}, "on_each_pair's_order": {"agree": 5, "disagree": 0, "too_close_to_tell": 1}, "mean_difference": 0.025, "mean_absolute_difference_as_percent_of_the_mean_size": 5.9, "mean_absolute_difference_in_changes_between_members_as_percent_of_their_mean_size": 48.4}}}, {"quantity": "the peak of the total cross section for ionisation by electrons, in Å²", "methods_and_checks": ["The binary-encounter-Bethe (BEB) model, on PySCF's Hartree–Fock orbitals with its threshold moved to DFT's ionisation energy, or on G₀W₀'s levels from ωB97X-D3(BJ). Both have core potentials beyond Ne. On 1 measured peak cross section of a transition metal's compound, BEB on Hartree–Fock's levels is off by 0.30 Å² (2.0%), but that is too few to judge."], "members": [{"member": "ZrCl", "note": "The doublet of ZrCl lies too close to its quartet to be sure of its spin.", "BEB on Hartree–Fock's levels": 10.3, "BEB on G₀W₀'s levels": 10.7}, {"member": "ZrCl2", "BEB on Hartree–Fock's levels": 11.1, "BEB on G₀W₀'s levels": 12.5}, {"member": "ZrCl3", "BEB on Hartree–Fock's levels": 13.1, "BEB on G₀W₀'s levels": 14.7}, {"member": "ZrCl4", "BEB on Hartree–Fock's levels": 15.4, "BEB on G₀W₀'s levels": 17.3}], "agreement": {"BEB on G₀W₀'s levels against BEB on Hartree–Fock's levels": {"on_each_member's_sign": {"agree": 4, "disagree": 0}, "on_each_pair's_order": {"agree": 6, "disagree": 0}, "mean_difference": 1.32, "mean_absolute_difference_as_percent_of_the_mean_size": 10.6, "mean_absolute_difference_in_changes_between_members_as_percent_of_their_mean_size": 27.2}}}, {"quantity": "the mean static electronic polarisability, in Å³", "methods_and_checks": ["ωB97M-V without its VV10 term, in PySCF, with all electrons in x2c-TZVPPall and diffuse functions. The polarisability is the electronic part alone, from the dipole in small static fields. The check that follows covers only the members that are marked as within it. On 16 measured polarisabilities (of hydrides, halides, three metallocenes and OsO4), ωB97M-V is off by a mean of 0.31 Å³ (3.6%), which passes the limit of 6% that was set beforehand, as do its trends."], "members": [{"member": "ZrCl", "note": "The doublet of ZrCl lies too close to its quartet to be sure of its spin.", "ωB97M-V": 17.8}, {"member": "ZrCl2", "ωB97M-V": 13.9}, {"member": "ZrCl3", "ωB97M-V": 12.7}, {"member": "ZrCl4", "ωB97M-V": 14.3}]}]}